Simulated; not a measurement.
{"formula": "VNi3Ir", "space_group": "Cm", "property": "magnetic moments under pressure", "method": {"name": "r²SCAN, from cells of slightly less and more volume with the shape and atoms relaxed, at 0 K", "program": "dft", "known_error": "In our tests of r²SCAN on three strongly magnetic metals, the net moment's fall with pressure was within 12% of the measured one in two of them, but three times too small in YFe₂, and in 29 crystals whose d ln m/d ln V was 1 or more, another meta-GGA found no magnetic order in half, and typically differed by a factor of two in the rest."}, "notes": ["The values leave out spin–orbit coupling.", "The remaining notes are on the crystal's structure and ground state.", "r²SCAN can give a metal moments that are too large, or that the real one lacks, and can choose the wrong order."], "values": {"log_moment_slope_with_log_volume": 3.55, "hydrostatic_bulk_modulus_GPa": 247}, "structure": {"cell": {"a": 8.013, "b": 3.59, "c": 5.657, "beta": 133.85}, "sites": [["V", "2a", 0, 0, 0], ["Ni", "2a", 0.1911, 0, 0.5831], ["Ni", "2a", 0.4017, 0, 0.208], ["Ni", "2a", 0.7966, 0, 0.4], ["Ir", "2a", 0.5979, 0, 0.8036]], "relaxed_in": "r²SCAN", "starting_structure": "a calculated one from the Alexandria database"}, "ground_state": {"method": "r²SCAN", "program": "dft", "energy_above_hull_meV_per_atom": 56, "magnetic_order": "ferromagnetic"}, "notes_on_the_results": {"notes": ["With 2% less and more volume (steps of 0.02 in ln V), and the shape and atoms relaxed, in the same magnetic order, the pressure changes by +5.17 and −4.69 GPa, which is a bulk modulus of 247 GPa. Each 1% of volume changes a by 0.29%, b by 0.33% and c by 0.30%, and the angles too.", "The integral of the spin density's size, which is 0.41 μB per atom, changes by −6.90% when squeezed and by +7.28% when stretched, so d ln m/d ln V is 3.55. The net moment changes by −0.059 and +0.051 μB per formula unit."]}, "run_times": {"this_property": ["r²SCAN relaxation in a fixed cell, 9 runs (5 atoms, 1,440 k-points, spin-polarised): from 30 s to 2.0 min (both of those: 3 steps) on 16 vCPUs, summing to 8.4 min."]}}